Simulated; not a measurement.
{"formula": "Hf2S", "space_group": "P6_3/mmc", "property": "phonon spectrum", "method": {"name": "harmonic phonons by finite displacements in r²SCAN", "program": "The DFT code for the forces and phonopy 4.13 for the interpolation, with our own scripts for the force constants and sums", "known_error": "In our tests on crystals that r²SCAN makes metals without moments, the entropy at 298 K was typically 2% from the measured one and at worst 13% too low (13 crystals), the highest optical frequency at Γ, without any longitudinal shift, typically 4% and at worst 14% (14), and the zone's boundary wasn't tested."}, "notes": ["The force constants are from frozen waves at 4 distinct wavevectors, on a superlattice that is at least 6 Å across.", "The electrons are smeared by 0.15 eV, which weakens any anomaly that comes from the Fermi surface.", "On a superlattice under 10 Å across the displacements may be off by 5% or more, since it has few of the long waves on which they rest.", "The sums over the modes are given whether or not the crystal survives to each temperature, and leave out anharmonicity, thermal expansion and the electrons' part.", "The k-points can move a metal's low modes far: in our tests a denser mesh raised one by half in one metal, and made a large imaginary one real in another.", "An instability that the Fermi surface causes between the calculated wavevectors could be missed, as could a weak one to a uniform strain.", "The Debye temperature is that of a Debye spectrum with the same mean frequency, and can lie far from the usual one, which rests on the sound waves.", "The dispersion's lines are in the reciprocal axes of the conventional cell, and run from Γ up to the wave that doubles the primitive cell. A point with * is interpolated, which is least sure for the lowest branches, and can make a real mode imaginary. On a superlattice under 10 Å across, a low mode with * can be off by half or more, as one was in our test of HfVGe.", "The values leave out spin–orbit coupling."], "values": {"has_imaginary_modes": false, "highest_frequency_cm-1": 338, "optical_frequencies_at_gamma_cm-1": [80, 80, 80, 80, 114, 114, 116, 141, 154, 259, 259, 267, 267, 315, 317], "frequencies_at_zone_boundary_cm-1": {"A": [43, 43, 43, 43, 70, 70, 104, 104, 104, 104, 151, 151, 263, 263, 263, 263, 316, 316], "M": [84, 95, 105, 108, 119, 124, 131, 132, 157, 157, 159, 166, 287, 291, 293, 295, 335, 338], "L": [88, 88, 105, 105, 126, 126, 133, 133, 150, 150, 168, 168, 289, 289, 294, 294, 336, 336]}, "dispersion_cm-1": {"(ζ, 0, 0)": {"ζ = 0": [0, 0, 0, 80, 80, 80, 80, 114, 114, 116, 141, 154, 259, 259, 267, 267, 315, 317], "ζ = 1/8*": [35, 44, 61, 82, 85, 86, 86, 117, 118, 123, 147, 152, 264, 270, 272, 278, 311, 314], "ζ = 1/4*": [62, 78, 88, 95, 101, 102, 110, 123, 128, 140, 148, 159, 275, 277, 301, 303, 304, 306], "ζ = 3/8*": [79, 93, 97, 104, 114, 121, 130, 131, 141, 150, 159, 165, 284, 286, 296, 298, 326, 328], "ζ = 1/2": [84, 95, 105, 108, 119, 124, 131, 132, 157, 157, 159, 166, 287, 291, 293, 295, 335, 338]}, "(ζ, ζ, 0)": {"ζ = 0": [0, 0, 0, 80, 80, 80, 80, 114, 114, 116, 141, 154, 259, 259, 267, 267, 315, 317], "ζ = 1/6*": [78, 81, 96, 100, 101, 103, 125, 126, 132, 143, 145, 162, 283, 283, 301, 303, 308, 308], "ζ = 1/4*": [94, 100, 112, 115, 117, 117, 132, 137, 149, 151, 153, 165, 293, 295, 300, 304, 324, 327], "ζ = 1/3*": [99, 113, 113, 120, 120, 125, 135, 145, 145, 155, 160, 160, 289, 293, 317, 317, 323, 323], "ζ = 1/2": [84, 95, 105, 108, 119, 124, 131, 132, 157, 157, 159, 166, 287, 291, 293, 295, 335, 338]}, "(0, 0, ζ)": {"ζ = 0": [0, 0, 0, 80, 80, 80, 80, 114, 114, 116, 141, 154, 259, 259, 267, 267, 315, 317], "ζ = 1/8*": [11, 11, 18, 72, 72, 87, 87, 111, 113, 113, 143, 154, 260, 260, 267, 267, 315, 317], "ζ = 1/4*": [21, 21, 35, 63, 63, 94, 94, 100, 111, 111, 146, 153, 260, 260, 266, 266, 315, 317], "ζ = 3/8*": [32, 32, 53, 53, 53, 86, 99, 99, 108, 108, 149, 152, 261, 261, 264, 264, 316, 317], "ζ = 1/2": [43, 43, 43, 43, 70, 70, 104, 104, 104, 104, 151, 151, 263, 263, 263, 263, 316, 316]}}, "density_of_states": {"bin_width_cm-1": 20, "percent_of_modes": [0, 0, 1, 4, 11, 16, 14, 14, 5, 0, 0, 0, 0, 4, 15, 9, 6]}, "mean_frequency_cm-1": 180, "mean_frequency_by_element_cm-1": {"Hf": 125, "S": 290}, "debye_temperature_of_the_mean_frequency_K": 345, "widest_gap_cm-1": 90, "branch_groups": [{"branches": 12, "range_cm-1": [0, 169], "kinetic_energy_percent": {"Hf": 97}}, {"branches": 6, "range_cm-1": [259, 338], "kinetic_energy_percent": {"S": 95}}], "zero_point_energy_meV_per_atom": 33.4, "vibrational_free_energy_meV_per_atom": {"50 K": 33, "100 K": 29, "200 K": 11, "298 K": -18, "600 K": -149, "1000 K": -381}, "vibrational_entropy_J_per_K_mol_atoms": {"50 K": 3.1, "100 K": 10.8, "200 K": 23.7, "298 K": 32.6, "600 K": 49.3, "1000 K": 61.9}, "isochoric_heat_capacity_J_per_K_mol_atoms": {"50 K": 7.1, "100 K": 15.1, "200 K": 21.3, "298 K": 23.1, "600 K": 24.5, "1000 K": 24.8}, "isochoric_specific_heat_at_298_K_J_per_g_K": 0.178, "mean_on_site_force_constant_N_per_m": {"Hf": 181, "S": 163}, "rms_displacement_along_one_axis_at_298_K_Å": {"Hf": 0.061, "S": 0.066}, "rms_displacement_along_one_axis_at_0_K_Å": {"Hf": 0.029, "S": 0.044}, "rms_displacement_by_axis_at_298_K_Å": {"Hf": {"c": 0.057, "perpendicular to c": 0.064}, "S": {"c": 0.066, "perpendicular to c": 0.066}}}, "structure": {"cell": {"a": 3.381, "c": 11.739}, "sites": [["Hf", "4f", "1/3", "2/3", 0.1005], ["S", "2b", 0, 0, 0.25]], "relaxed_in": "r²SCAN", "starting_structure": "a calculated one from the Materials Project"}, "ground_state": {"method": "r²SCAN", "program": "dft", "energy_above_hull_meV_per_atom": 0, "magnetic_order": "none"}, "notes_on_the_results": {"notes": ["The zone's boundary is listed only where a wave doubles the cell. The softest mode there has 93% of its kinetic energy on Hf, and moves the atoms mostly perpendicular to c."]}, "run_times": {"this_property": ["r²SCAN single point (6 atoms, 1,536 k-points): 16 s on 4 vCPUs (AMD EPYC).", "r²SCAN single point, 12 runs: from 62 s (6 atoms, 1,536 k-points) to 2.8 min (12 atoms, 768 k-points) on 16 vCPUs, summing to 24 min.", "phonopy, phonon spectrum and thermal properties from given force constants (6 atoms): 1 s on 4 vCPUs (Intel Xeon).", "phonopy, phonon density of states from given force constants (6 atoms): 1 s on 4 vCPUs (Intel Xeon).", "phonopy, phonon dispersion from given force constants (6 atoms): 1 s on 4 vCPUs (Intel Xeon).", "Together these used 6.4 vCPU-hours."]}}